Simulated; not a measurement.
{"material": "ZrGe on α-Ga₂O₃(11-20)", "family": "contacts to zinc oxide and gallium oxide", "design": {"semiconductor": "alpha-Ga2O3", "face": "(11-20)", "contact": "ZrGe"}, "name": "ZrGe on α-Ga₂O₃(11-20)", "semiconductor": "alpha-Ga2O3", "semiconductor_face": "(11-20)", "contact": "ZrGe", "contact_structure": "FeB type", "contact_space_group": "Pnma", "spin": "none, so any magnetic order is left out", "terminating_element": null, "segregated_element": null, "method": "Periodic cells of alternating semiconductor and contact, each with two interfaces and its own orientation of the contact, which takes the strain. The learned potential PET-MAD chose each cell's endings and arrangement. Our DFT code then relaxed all but the semiconductor's middle in r²SCAN (PAW, 480 eV). A barrier joins r²SCAN's Fermi level to the bulk's HSE06 band edges through the electrostatic potential in that middle, with spin–orbit coupling in the valence edge. It and the interface energy are means of the cell's two interfaces. The interface energy is against the bulk semiconductor and the strained contact, whose strain energy is the learned potential's, at the chemical potentials given, which are in the middle of any range that is left free, and against the pure element for any added atoms. That with no reservoir has each cell at the potentials that favour it least, of those that the two crystals allow. A relaxation has settled once its forces are under 0.12 eV/Å and the next step promises under 0.03 eV, or once they are under 0.35 eV/Å and two steps have gained under 0.03 eV.", "check_against_measurements": {"summary": "This method failed its comparison with measurements on such contacts. Against published electron barriers of 28 contacts on ZnO and β-Ga₂O₃, it was 0.57 eV off (root mean square), and 0.28 eV too low on average. The difference between two contacts was 0.75 eV off, which is worse than the 0.25 eV of predicting none, as it makes barriers vary with the metal far more than measured ones do. Compounds and interface energies are unchecked. That comparison came before the search was made to favour stoichiometric faces, and a rerun of most of its cases was still worse than predicting none. The calculated gaps of ZnO and β-Ga₂O₃ are only 2.50 and 4.19 eV, against a measured 3.35 (as quoted in Allen's thesis, University of Canterbury, 2008) and 4.88 (as quoted by Mock et al., Physical Review B 96, 245205, 2017), so hole barriers are probably too low. So these values are this method's, and aren't known to be a real contact's.", "properties": {}}, "notes": ["every interface is clean and at 0 K; the search lets the outer 3 to 4 Å of each crystal mix, which for a reactive metal can take up most or all of the contact, as that may be only 11 Å thick", "the search is short and can miss the lowest arrangement, and the barriers have no image lowering or band bending", "the k-mesh is shifted to leave out the zone's centre, so states at a band's very edge aren't sampled; a negative barrier means that the Fermi level lies in the band, and its size is rough", "VASP supplied the band edges' small steps from the k-mesh to the true extrema, and the spin–orbit shift", "in choosing the cells, any more or less O than a stoichiometric face has was priced at whichever end of the semiconductor's range of chemical potentials favours it least"], "caution": "Some of these results are doubtful; see the notes after them.", "electron_barrier_eV": 0.64, "hole_barrier_eV": 3.99, "hse06_band_gap_eV": 4.62, "interface_energy_J_per_m2": -3.39, "interface_energy_with_no_reservoir_J_per_m2": 0.2, "values_are": "means over the cells", "cells_without_a_result": 0, "barrier_standard_error_eV": 0.27, "barrier_standard_error_is": "from the 0.27 eV by which such a contact's cells usually scatter", "chemical_potentials_against_the_elements_eV": {"Ga": -2.59, "O": -1.72, "Zr": -0.88, "Ge": -0.88}, "cells": [{"contact_face": "(010)", "contact_strains_percent": [5.5, -4.6], "area_angstrom2": 38.7, "formula": "Ga32Ge12O56Zr16", "electron_barrier_eV": 0.64, "hole_barrier_eV": 3.99, "interface_energy_J_per_m2": -3.39, "k_mesh": [6, 4, 1], "largest_force_eV_per_angstrom": 0.073, "relaxation_settled": true, "thickest_mixed_layer_angstrom": 0.8, "contact_atoms": 28, "contact_atoms_over_3.6_angstrom_from_the_semiconductors": 12, "structure_from_the_learned_potential": {"lattice_angstrom": [[5.325, 0.0, 0.0], [0.659, 7.264, 0.0], [2.718, 2.122, 36.078]], "species": ["Zr", "Zr", "Ge", "Ge", "Ge", "O", "O", "Zr", "Zr", "Zr", "O", "O", "O", "O", "O", "Ga", "Ga", "Ga", "Ga", "O", "O", "O", "O", "O", "O", "Ga", "Ga", "Ga", "Ga", "O", "O", "O", "O", "O", "O", "Ga", "Ga", "Ga", "Ga", "O", "O", "O", "O", "O", "O", "Ga", "Ga", "Ga", "Ga", "O", "O", "O", "O", "O", "O", "Ga", "Ga", "Ga", "Ga", "O", "O", "O", "O", "O", "O", "Ga", "Ga", "Ga", "Ga", "O", "O", "O", "O", "O", "O", "Ga", "Ga", "Ga", "Ga", "O", "O", "O", "O", "O", "O", "Ga", "Ga", "Ga", "Ga", "O", "O", "O", "O", "O", "Zr", "Zr", "Zr", "O", "O", "Ge", "Ge", "Ge", "Zr", "Zr", "Ge", "Ge", "Zr", "Zr", "Ge", "Zr", "Zr", "Ge", "Ge", "Ge", "Zr", "Zr"], "cartesian_positions_angstrom": [[0.337, 3.963, -14.226], [1.527, 0.193, -14.008], [3.096, 4.773, -14.112], [4.232, 1.243, -13.977], [2.202, 2.601, -12.838], [5.433, 5.308, -12.187], [2.663, 6.804, -12.014], [4.636, 2.934, -11.355], [4.579, 7.002, -11.344], [1.986, 4.938, -11.352], [5.301, 1.16, -10.853], [3.654, 4.39, -10.307], [0.837, 3.702, -9.97], [3.043, 1.713, -9.866], [4.797, 6.537, -9.421], [1.902, 6.276, -8.898], [1.638, 2.419, -8.844], [4.632, 4.665, -8.648], [4.326, 1.046, -8.617], [4.74, 2.878, -7.971], [0.9, 0.767, -8.103], [3.156, 5.407, -7.674], [5.828, 5.436, -7.308], [2.121, 2.905, -7.076], [3.515, 0.683, -6.966], [1.938, 4.688, -6.27], [4.025, 2.602, -6.212], [4.341, 6.179, -6.219], [1.643, 1.061, -6.22], [3.864, 4.345, -5.472], [2.415, 6.56, -5.495], [5.493, 1.81, -5.281], [2.828, 1.833, -4.744], [1.2, 4.336, -4.537], [5.106, 6.552, -4.514], [1.357, 2.582, -3.738], [4.298, 1.05, -3.738], [4.627, 4.682, -3.738], [1.687, 6.214, -3.738], [0.873, 0.713, -2.982], [4.781, 2.919, -2.982], [3.157, 5.448, -2.76], [5.819, 5.448, -2.225], [3.536, 0.713, -2.003], [2.119, 2.919, -2.003], [4.349, 6.214, -1.246], [1.965, 4.682, -1.246], [1.635, 1.05, -1.246], [4.019, 2.582, -1.246], [3.865, 4.345, -0.489], [2.449, 6.551, -0.489], [5.49, 1.816, -0.267], [2.827, 1.816, 0.267], [1.203, 4.345, 0.489], [5.111, 6.551, 0.489], [1.357, 2.582, 1.246], [4.298, 1.05, 1.246], [4.627, 4.682, 1.246], [1.687, 6.214, 1.246], [0.873, 0.713, 2.003], [4.781, 2.919, 2.003], [3.157, 5.448, 2.225], [0.494, 5.448, 2.76], [3.536, 0.713, 2.982], [2.119, 2.919, 2.982], [4.349, 6.214, 3.738], [1.965, 4.682, 3.738], [1.635, 1.05, 3.738], [4.019, 2.582, 3.738], [3.852, 4.342, 4.533], [2.453, 6.553, 4.517], [5.491, 1.819, 4.74], [2.824, 1.812, 5.296], [1.195, 4.372, 5.522], [5.088, 6.527, 5.523], [4.304, 1.035, 6.206], [1.702, 6.17, 6.218], [1.371, 2.612, 6.234], [4.588, 4.724, 6.265], [0.835, 0.666, 6.949], [4.81, 2.937, 6.964], [3.112, 5.403, 7.287], [5.718, 5.428, 7.928], [2.098, 2.868, 8.052], [3.552, 0.769, 8.056], [1.59, 0.965, 8.611], [4.082, 2.6, 8.62], [1.944, 4.768, 8.839], [4.344, 6.273, 8.924], [2.55, 6.601, 9.511], [0.186, 1.763, 9.64], [3.703, 4.053, 9.726], [1.227, 4.253, 10.558], [5.15, 6.585, 10.647], [5.131, 1.055, 11.475], [2.776, 3.443, 11.58], [5.427, 5.062, 12.052], [4.739, 2.984, 12.233], [3.425, 5.234, 12.311], [2.227, 1.052, 12.787], [5.875, 6.986, 14.042], [1.535, 3.403, 14.098], [3.092, 5.956, 14.236], [4.189, 2.361, 14.346], [3.038, 4.005, 16.166], [3.754, 0.312, 16.177], [5.644, 4.954, 16.123], [1.275, 1.316, 16.087], [0.668, 6.935, 18.076], [4.077, 2.35, 18.076], [3.142, 5.961, 18.098], [1.343, 3.272, 18.072], [3.015, 3.968, 20.028], [3.726, 0.392, 20.018], [5.603, 4.9, 20.035], [1.218, 1.346, 20.022]]}, "structure_relaxed_in_r2scan": {"lattice_angstrom": [[5.325, 0.0, 0.0], [0.659, 7.264, 0.0], [2.778, 2.156, 35.997]], "species": ["Zr", "Zr", "Ge", "Ge", "Ge", "O", "O", "Zr", "Zr", "Zr", "O", "O", "O", "O", "O", "Ga", "Ga", "Ga", "Ga", "O", "O", "O", "O", "O", "O", "Ga", "Ga", "Ga", "Ga", "O", "O", "O", "O", "O", "O", "Ga", "Ga", "Ga", "Ga", "O", "O", "O", "O", "O", "O", "Ga", "Ga", "Ga", "Ga", "O", "O", "O", "O", "O", "O", "Ga", "Ga", "Ga", "Ga", "O", "O", "O", "O", "O", "O", "Ga", "Ga", "Ga", "Ga", "O", "O", "O", "O", "O", "O", "Ga", "Ga", "Ga", "Ga", "O", "O", "O", "O", "O", "O", "Ga", "Ga", "Ga", "Ga", "O", "O", "O", "O", "O", "Zr", "Zr", "Zr", "O", "O", "Ge", "Ge", "Ge", "Zr", "Zr", "Ge", "Ge", "Zr", "Zr", "Ge", "Zr", "Zr", "Ge", "Ge", "Ge", "Zr", "Zr"], "cartesian_positions_angstrom": [[0.253, 3.99, -14.159], [1.456, 0.229, -13.978], [3.012, 4.872, -14.15], [4.189, 1.281, -13.911], [2.307, 2.691, -12.879], [5.392, 5.335, -12.12], [2.672, 6.844, -12.002], [4.635, 2.943, -11.329], [4.564, 7.018, -11.285], [1.995, 4.941, -11.375], [5.289, 1.195, -10.697], [3.64, 4.403, -10.282], [0.828, 3.754, -9.923], [3.009, 1.724, -9.828], [4.784, 6.545, -9.369], [1.951, 6.31, -8.914], [1.612, 2.435, -8.832], [4.647, 4.672, -8.654], [4.336, 1.06, -8.627], [4.754, 2.882, -7.953], [0.912, 0.763, -8.058], [3.157, 5.409, -7.651], [5.818, 5.417, -7.268], [2.122, 2.905, -7.048], [3.53, 0.695, -6.944], [1.938, 4.688, -6.273], [4.025, 2.599, -6.215], [4.349, 6.179, -6.226], [1.644, 1.058, -6.226], [3.86, 4.337, -5.447], [2.419, 6.565, -5.472], [5.497, 1.815, -5.255], [2.828, 1.83, -4.72], [1.203, 4.343, -4.514], [5.102, 6.548, -4.495], [1.357, 2.582, -3.738], [4.298, 1.05, -3.738], [4.627, 4.682, -3.738], [1.687, 6.214, -3.738], [0.873, 0.713, -2.982], [4.781, 2.919, -2.982], [3.157, 5.448, -2.76], [5.819, 5.448, -2.225], [3.536, 0.713, -2.003], [2.119, 2.919, -2.003], [4.349, 6.214, -1.246], [1.965, 4.682, -1.246], [1.635, 1.05, -1.246], [4.019, 2.582, -1.246], [3.865, 4.345, -0.489], [2.449, 6.551, -0.489], [5.49, 1.816, -0.267], [2.827, 1.816, 0.267], [1.203, 4.345, 0.489], [5.111, 6.551, 0.489], [1.357, 2.582, 1.246], [4.298, 1.05, 1.246], [4.627, 4.682, 1.246], [1.687, 6.214, 1.246], [0.873, 0.713, 2.003], [4.781, 2.919, 2.003], [3.157, 5.448, 2.225], [0.494, 5.448, 2.76], [3.536, 0.713, 2.982], [2.119, 2.919, 2.982], [4.349, 6.214, 3.738], [1.965, 4.682, 3.738], [1.635, 1.05, 3.738], [4.019, 2.582, 3.738], [3.86, 4.346, 4.499], [2.448, 6.549, 4.489], [5.492, 1.822, 4.711], [2.833, 1.818, 5.261], [1.194, 4.358, 5.482], [5.099, 6.541, 5.486], [4.309, 1.043, 6.228], [1.691, 6.181, 6.22], [1.38, 2.607, 6.247], [4.604, 4.708, 6.255], [0.864, 0.688, 6.929], [4.817, 2.929, 6.964], [3.118, 5.396, 7.206], [5.746, 5.444, 7.839], [2.127, 2.882, 8.022], [3.577, 0.752, 8.024], [1.63, 0.975, 8.621], [4.101, 2.596, 8.668], [1.965, 4.777, 8.795], [4.348, 6.22, 8.904], [2.553, 6.579, 9.432], [0.229, 1.766, 9.619], [3.753, 4.172, 9.63], [1.229, 4.274, 10.484], [5.171, 6.574, 10.588], [5.005, 1.072, 11.424], [2.747, 3.448, 11.523], [5.407, 5.056, 11.979], [4.707, 3.053, 12.192], [3.428, 5.318, 12.241], [2.192, 1.092, 12.602], [5.865, 7.067, 14.024], [1.524, 3.448, 14.077], [3.061, 6.043, 14.094], [4.168, 2.458, 14.267], [3.007, 4.118, 16.084], [3.692, 0.414, 16.091], [5.598, 5.048, 16.084], [1.207, 1.419, 16.065], [0.638, 7.033, 18.044], [4.048, 2.437, 18.03], [3.137, 6.058, 18.028], [1.331, 3.382, 18.011], [3.007, 4.077, 19.975], [3.661, 0.492, 19.968], [5.595, 4.999, 19.982], [1.189, 1.49, 20.001]]}}], "notes_on_the_results": {"notes": ["in cell 1 one or more of the contact's atoms have at least four O neighbours, as in their oxide, which the mixed layer's thickness can miss; the barrier is that of this reacted interface", "in cell 1 the two interfaces together hold much more O than the semiconductor's formula gives, as the search could add and remove atoms; a real contact with less O to draw on could have another barrier", "a negative interface energy may mean that the two crystals gain by reacting, or may come from where a free chemical potential was put in its range. The barrier is that of the arrangements found, and another search could give a different one", "the search could add or remove atoms at the chemical potentials given, as if from a reservoir, and the interface energy includes what that gained; had the two crystals been their only source, with pure elements left over, the same cells would give 0.20 J/m², or less if those elements reacted in turn"]}, "run_times": ["structure search with the learned potential PET-MAD (116 atoms): 1,033 s on 16 vCPUs (AMD EPYC).", "r²SCAN relaxation in our DFT code (116 atoms): 221 s on 16 vCPUs (AMD EPYC).", "r²SCAN single point in our DFT code (116 atoms): 408 s on 16 vCPUs (AMD EPYC)."]}